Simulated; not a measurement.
{"formula": "AgCrF6", "space_group": "P-1", "property": "band gap", "method": {"name": "HSE06, without phonons or spin–orbit coupling", "program": "dft", "known_error": "In our tests on 44 magnetic insulators of 3d metals, HSE06 missed the measured gap, mostly an edge of absorption, by 0.7 eV on average, and was usually too wide."}, "notes": ["The least direct gap is taken within one spin.", "HSE06's band edges were sought on its k-mesh, at points where the ground state's bands lie at or near their edges, and where its own levels pointed to a narrower gap. So a place that symmetry doesn't fix is usually taken from those bands, and is only rough.", "Coordinates of k are in the reciprocal axes of the conventional cell.", "The remaining notes are on the crystal's structure and ground state.", "r²SCAN+U can choose the wrong magnetic order, or give one to a crystal that really has none."], "structure": {"cell": {"a": 4.903, "b": 5.095, "c": 5.399, "alpha": 64.86, "beta": 88.52, "gamma": 60.37}, "sites": [["Ag", "1a", 0, 0, 0], ["Cr", "1f", 0.5, 0, 0.5], ["F", "2i", 0.1278, 0.1432, 0.2808], ["F", "2i", 0.2645, 0.1644, 0.7346], ["F", "2i", 0.4522, 0.4058, 0.287]], "relaxed_in": "r²SCAN+U (U = 1 eV on Cr)", "starting_structure": "a calculated one, made by putting other elements into a structure from the Materials Project or the Crystallography Open Database and relaxing it with the learned potential PET-OMat"}, "values": {"band_gap_eV": 2.46, "gap_type": "indirect", "valence_top_at": "near k = (0.6, 0.56, 0.34)", "conduction_bottom_at": "zone-boundary point k = (0, 0.5, 0)", "least_direct_gap_eV": 2.57, "least_direct_gap_at": "zone-boundary point k = (0.5, 0.5, 0.5)", "sizes_of_the_largest_moments_within_atomic_spheres_μB": {"Cr": 1.6, "Ag": 0.65}}, "ground_state": {"method": "r²SCAN+U", "program": "dft", "energy_above_hull_meV_per_atom": 0, "band_gap_eV": 0.71, "magnetic_order": "ferrimagnetic"}, "notes_on_the_results": {"notes": ["Both edges belong to the majority spin."]}, "run_times": {"this_property": ["HSE06 single point with band energies (8 atoms, 80 k-points, bands at 9 k-points, spin-polarised): 37 s on 16 vCPUs (AMD EPYC)."]}}